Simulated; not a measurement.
{"formula": "In2MoO6", "space_group": "P4_2/mnm", "property": "lattice thermal conductivity", "of": {"temperature_K": 300}, "method": {"name": "the phonons' Boltzmann equation with three-phonon, four-phonon and isotope scattering, and wave-like tunnelling between branches, on forces from r²SCAN", "program": "The DFT code, phono3py 4.13 and FourPhonon 1.3, with our own scripts for the force constants", "known_error": "In our test of r²SCAN near 300 K on 44 crystals that are bonded in three dimensions, it lay typically 13% above single crystals' measured values and 50% above polycrystals', and one in ten was off by a factor of 2."}, "notes": ["The crystal is taken as perfectly ordered, and any mixing of its elements on one kind of site, as in a solid solution, would usually lower the conductivity, and greatly if their masses differ widely.", "The conductivity is a mean over directions, for the perfect lattice as it is at 0 K, whether or not that survives to this temperature.", "The force constants were fitted to the forces in 66 randomly displaced supercells, with Born charges found by perturbation theory with r²SCAN.", "The strongest bonds set the cubic forces' share, which says little of a loosely held atom.", "The carriers' medians are weighted by the heat that each mode carries, and that of the free path needn't be the product of the other two. These medians follow whichever modes still carry the heat, so more scattering can raise them.", "Branches are counted from the lowest at each wavevector.", "The phonons' mesh has 405 wavevectors, and a listed mode's share of the heat is that of all its equivalent wavevectors together. The modes nearest Γ also stand for the longer waves that the mesh misses, so their shares, and those of the lowest frequencies, depend on the mesh.", "Tunnelling between branches is in the conductivity, and is left out of the shares of the heat and of the medians.", "The grains' walls are taken to scatter every phonon. The values by axis within one grain have the bulk crystal's tunnelling.", "Wavevectors q are in the reciprocal axes of the conventional cell.", "The remaining notes are on the crystal's structure and ground state.", "The gap in r²SCAN is typically 20 to 30% too narrow, by our tests."], "structure": {"cell": {"a": 4.815, "c": 9.549}, "sites": [["In", "4e", 0, 0, 0.3354], ["Mo", "2a", 0, 0, 0], ["O", "4f", 0.2827, 0.2827, 0], ["O", "8j", 0.3118, 0.3118, 0.3505]], "relaxed_in": "r²SCAN", "starting_structure": "a calculated one from the Alexandria database"}, "values": {"conductivity_W_per_m_K": 7.9, "conductivity_by_axis_W_per_m_K": {"a": 8.1, "b": 8.1, "c": 7.6}, "isotopically_pure_conductivity_W_per_m_K": 8.0, "conductivity_in_100_nm_grains_W_per_m_K": 5.7, "conductivity_by_axis_within_one_100_nm_grain_W_per_m_K": {"a": 6.0, "b": 6.0, "c": 5.1}, "frequency_below_which_heat_is_carried_in_100_nm_grains_cm-1": {"50%": 99, "90%": 202}, "percent_of_heat_by_the_lowest_three_branches_in_100_nm_grains": 39, "lattice_thermal_diffusivity_mm2_per_s": 3.0, "isochoric_heat_capacity_MJ_per_m3_K": 2.61, "heat_carriers": {"median_free_path_nm": 21, "median_speed_km_per_s": 3.2, "median_lifetime_ps": 5.0, "percent_of_heat_capacity_that_carries_half_the_heat": 1.4}, "frequency_below_which_heat_is_carried_cm-1": {"50%": 73, "90%": 178}, "percent_of_heat_by_frequency_cm-1": {"0 to 25": 10, "25 to 50": 21, "50 to 75": 21, "75 to 100": 12, "100 to 125": 14, "125 to 150": 9, "150 to 175": 3, "175 to 200": 3, "200 to 225": 2, "over 225": 5}, "percent_of_heat_by_branch": {"1": 23, "2": 17, "3": 14, "4": 5, "5": 3, "6": 5, "7 to 54": 34}, "modes_that_carry_the_most_heat": [{"branch": 1, "at": "q = (1/9, 0, 0)", "equivalent_wavevectors": 4, "frequency_cm-1": 25, "speed_km_per_s": 3.1, "lifetime_ps": 100, "percent_of_heat": 4.7}, {"branch": 3, "at": "q = (0, 0, 1/5)", "equivalent_wavevectors": 2, "frequency_cm-1": 54, "speed_km_per_s": 7.6, "lifetime_ps": 32, "percent_of_heat": 3.9}, {"branch": 3, "at": "q = (1/9, 0, 0)", "equivalent_wavevectors": 4, "frequency_cm-1": 45, "speed_km_per_s": 5.5, "lifetime_ps": 26, "percent_of_heat": 3.8}, {"branch": 1, "at": "q = (1/9, 0, 1/5)", "equivalent_wavevectors": 8, "frequency_cm-1": 35, "speed_km_per_s": 3.2, "lifetime_ps": 44, "percent_of_heat": 3.6}, {"branch": 2, "at": "q = (1/9, 0, 1/5)", "equivalent_wavevectors": 8, "frequency_cm-1": 44, "speed_km_per_s": 4.2, "lifetime_ps": 21, "percent_of_heat": 3.0}, {"branch": 2, "at": "q = (1/9, 0, 0)", "equivalent_wavevectors": 4, "frequency_cm-1": 39, "speed_km_per_s": 4.8, "lifetime_ps": 21, "percent_of_heat": 2.4}, {"branch": 1, "at": "q = (0, 0, 1/5)", "equivalent_wavevectors": 2, "frequency_cm-1": 22, "speed_km_per_s": 3.0, "lifetime_ps": 110, "percent_of_heat": 2.0}, {"branch": 2, "at": "q = (0, 0, 1/5)", "equivalent_wavevectors": 2, "frequency_cm-1": 22, "speed_km_per_s": 3.0, "lifetime_ps": 110, "percent_of_heat": 2.0}], "heat_capacity_weighted_anharmonic_linewidth_percent_of_frequency": 3.4, "cubic_forces_at_classical_thermal_displacements_percent_of_harmonic": 16, "four_phonon_percent_of_heat_carrying_phonons_scattering": 7, "tunnelling_percent_of_conductivity": 8}, "ground_state": {"method": "r²SCAN", "program": "dft", "energy_above_hull_meV_per_atom": 79, "magnetic_order": "none"}, "notes_on_the_results": {"notes": ["The conductivity would be 7% higher without four-phonon scattering, and unchanged in the relaxation-time approximation.", "Our own correction for the longest sound waves, which phono3py's mesh samples poorly, gives 12% of the conductivity.", "Tunnelling isn't calculated again for the mean values without four-phonon scattering, with one isotope of each element and in grains, but is held at 0.60 W/(m K).", "By the fitted force constants, the lowest optical mode at Γ is 67 cm⁻¹, moving the atoms mostly perpendicular to c, with 54% of its kinetic energy on In and 40% on Mo; and the lowest mode of the waves that double the cell, at Z, is 47 cm⁻¹, moving the atoms mostly perpendicular to c, with 54% of its kinetic energy on In, 31% on Mo and 15% on O.", "A separate calculation of its harmonic spectrum, by frozen waves, found no imaginary mode at its own wavevectors."]}, "run_times": {"this_property": ["Drawing of randomly displaced supercells: 2 s on 4 vCPUs (AMD EPYC).", "r²SCAN single point, 70 runs: from 9 s (54 atoms, 12 k-points) to 60 s (90 atoms, 3×3×3 k-mesh) on 16 vCPUs, summing to 22 min.", "r²SCAN DFPT permittivity and Born charges with their ground state (18 atoms, 100 k-points, further k-points of its own for the field's response): 36 s on 16 vCPUs (AMD EPYC).", "phono3py and FourPhonon, phonon Boltzmann transport with three-phonon scattering and randomly sampled four-phonon processes, after a fit of force constants to given forces (18 atoms, 405 three-phonon q-points): 2.7 min on 16 vCPUs (Intel Xeon).", "Together these used 6.8 vCPU-hours."]}}